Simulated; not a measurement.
{"conductor": "Ir (fcc)", "boundary": "Σ15 (5-12)[11-2] symmetric tilt boundary", "disorientation_deg": 48.2, "series": ["The resistance of grain boundaries in Ir (fcc): symmetric tilt about [11-2]", "The resistance of the Σ15 (5-12)[11-2] symmetric tilt boundary in cubic conductors"], "method": "Landauer transmission at zero bias between two semi-infinite perfect crystals, from plane-wave PAW DFT in our DFT code, in r²SCAN, PBEsol, LAK (the meta-GGA of Lebeda, Aschebrock and Kümmel) and PBEsol+SOC (with spin–orbit coupling), all on one structure. The junction's potential comes from a slab of 138 atoms, with about 15 Å or more of each crystal, k-points that span 38 Å or more, a Gaussian smearing of 0.1 eV and no search for lower electronic states. In r²SCAN, PBEsol and LAK the program then solved that slab again with Fermi–Dirac occupations at 300 K, on k-points that it chose for an error of 1% in the resistance (180 inequivalent ones in r²SCAN, where the table of runs counts the first run's). Each crystal's potential comes from a bulk run of its own. The plane waves fade out smoothly around 570 eV in r²SCAN, 330 eV in PBEsol, 570 eV in LAK and 330 eV in PBEsol+SOC. The conductance per area, G, is averaged over the electrons' energies at 300 K, with the atoms at rest, and is summed over 352 inequivalent k-points in r²SCAN, which the program refined. With G₁ and G₂ the perfect crystals' ballistic conductances, the specific resistance is 1/G − (1/G₁ + 1/G₂)/2, a formula that takes the arriving electrons' directions to be randomised. 1 fΩ m² is 10⁻¹⁵ Ω m². In PBEsol+SOC we left out the program's second self-consistent run, at 300 K and on refined k-points.", "structure_found_by": "The clean boundary is flat, ordered and at 0 K. 580 trials on interatomic potentials, ranked by the learned potential PET-MAD, proposed its forms. r²SCAN relaxed the best in a periodic bicrystal, whose boundaries are about 12 Å apart, and this is the lowest that ended soundly, or the simplest that ties with it. It was then set between two perfect crystals at r²SCAN's lattice, which were held at the offset of that bicrystal's grains, and r²SCAN relaxed the 19 Å between them again, in a slab with about 7 Å or more of each.", "tests": "On 15 ordered grain boundaries in 11 conductors, 25 Å of each crystal in the slab changed the resistance by at most 0.5%. Relaxing a region about 10 Å thicker around each of those boundaries changed its resistance by at most 2%. As a second code, SIESTA with TBtrans repeated 200 of our smaller ordered boundaries in PBEsol, on the same structures and by the same formula. Of those, 95 had a guest, and 183 were drawn at random. It gave no result on 2 more. Our DFT code's whole resistance differed from SIESTA's by a median 1.3%, and by at most 20%.", "lab_check": "This method missed its lab check. As a share of what measured polycrystals show for each boundary crossed, which is itself uncertain by up to twofold, the median resistance of clean coincidence boundaries was about 90% in Al, 20% in Cu and 20% in Ni. Against less certain measurements it was about 50% in Au and 80% in Mo. Aluminium's coherent twin resisted 9 times as much as in its one measurement, in each of two programs. Earlier studies by this method missed too, as real boundaries in bulk metals resisted more than the calculated ones.", "results": {"r²SCAN": {"specific_resistance_fOhm_m2": 0.505, "conductance_per_fOhm_m2": 1.005, "perfect_crystal's_ballistic_conductance_per_fOhm_m2": 2.04, "percent_of_channels_reflected": 50.7, "program's_estimate_of_the_k_sum's_error_in_the_conductance_percent": 0.7}, "PBEsol": {"specific_resistance_fOhm_m2": 0.496, "conductance_per_fOhm_m2": 1.018, "perfect_crystal's_ballistic_conductance_per_fOhm_m2": 2.05, "percent_of_channels_reflected": 50.5, "program's_estimate_of_the_k_sum's_error_in_the_conductance_percent": 0.7}, "LAK": {"specific_resistance_fOhm_m2": 0.53, "conductance_per_fOhm_m2": 0.9725, "perfect_crystal's_ballistic_conductance_per_fOhm_m2": 2.01, "percent_of_channels_reflected": 51.6, "program's_estimate_of_the_k_sum's_error_in_the_conductance_percent": 0.8}, "PBEsol+SOC": {"specific_resistance_fOhm_m2": 0.547, "conductance_per_fOhm_m2": 0.9422, "perfect_crystal's_ballistic_conductance_per_fOhm_m2": 1.95, "percent_of_channels_reflected": 51.6, "program's_estimate_of_the_k_sum's_error_in_the_conductance_percent": 0.8}}, "range_across_methods_as_percent_of_their_mean": 10.0, "resistivity_that_one_such_boundary_across_a_line_every_10_nm_would_add_uOhm_cm": {"r²SCAN": 5.05, "PBEsol": 4.96, "LAK": 5.3, "PBEsol+SOC": 5.47}, "copper_calculated_likewise": {"boundary": "Σ15 (5-12)[11-2] symmetric tilt boundary", "specific_resistance_fOhm_m2": {"r²SCAN": 0.128, "PBEsol": 0.127, "LAK": 0.132}, "this_boundary's_over_that": {"r²SCAN": 3.9, "PBEsol": 3.9, "LAK": 4.0}}, "the_boundary": {"about": "In r²SCAN, for the clean boundary in the periodic bicrystal. A bond joins atoms within 3.28 Å. An atom is disturbed if its neighbours lie, as a root mean square, over a tenth of the shortest bond from their places in either grain.", "lattice_constants_A": [3.845, 3.845, 3.845], "energy_J_m2": 1.858, "excess_volume_A3_per_A2": 0.4, "repeat's_area_A2": 40.5, "the_boundary's_plane_is": "no mirror or glide plane", "disturbed_atoms_per_nm2": 32.1, "net_bonds_missing_per_nm2": 22.2, "shortest_distances_A": {"bicrystal": {"Ir–Ir": 2.45}, "bulk": {"Ir–Ir": 2.72}}}, "its_electrons": {"method": "r²SCAN", "percent_reflected_at_0.15_eV_below_the_Fermi_level_at_it_and_0.15_eV_above": [50, 51, 51], "least_and_most_Bader_charge_e": {"between_the_crystals": {"Ir": [-0.06, 0.03]}, "in_the_lower_crystal": {"Ir": 0.0}}}, "structure": {"repeat_in_the_plane_A": [[4.7091, 0.0, 0.0], [0.0, 8.5976, 0.0]], "lower_crystal": {"fills_the_heights_below_A": 3.011, "vectors_A": [[-4.7091, 0.0, 0.0], [0.0, -8.5976, 0.0], [-0.7849, 2.5793, 0.351]], "atoms_A": [["Ir", 1.162, 8.215, 6.345]]}, "atoms_between_A": [["Ir", 3.516, 2.186, 3.192], ["Ir", 2.735, 4.77, 3.537], ["Ir", 1.951, 7.35, 3.889], ["Ir", 1.157, 1.331, 4.258], ["Ir", 0.375, 3.914, 4.584], ["Ir", 4.307, 6.49, 4.925], ["Ir", 3.513, 0.465, 5.315], ["Ir", 2.725, 3.055, 5.64], ["Ir", 1.952, 5.632, 5.984], ["Ir", 1.161, 8.196, 6.36], ["Ir", 0.375, 2.201, 6.708], ["Ir", 4.306, 4.761, 7.056], ["Ir", 3.526, 7.323, 7.389], ["Ir", 2.725, 1.354, 7.743], ["Ir", 1.947, 3.93, 8.099], ["Ir", 1.181, 6.448, 8.448], ["Ir", 0.371, 0.498, 8.776], ["Ir", 4.306, 3.079, 9.176], ["Ir", 3.518, 5.567, 9.574], ["Ir", 2.743, 8.201, 9.787], ["Ir", 1.955, 2.257, 10.22], ["Ir", 1.162, 4.722, 10.637], ["Ir", 0.345, 7.353, 10.75], ["Ir", 4.256, 1.374, 11.183], ["Ir", 2.717, 6.524, 11.994], ["Ir", 1.867, 0.458, 12.033], ["Ir", 3.452, 3.802, 12.109], ["Ir", 0.356, 7.285, 13.254], ["Ir", 1.163, 4.635, 13.338], ["Ir", 1.987, 2.153, 13.808], ["Ir", 2.755, 8.106, 14.218], ["Ir", 3.514, 5.465, 14.37], ["Ir", 4.346, 2.949, 14.713], ["Ir", 0.383, 0.413, 15.191], ["Ir", 1.195, 6.356, 15.544], ["Ir", 1.979, 3.834, 15.884], ["Ir", 2.761, 1.273, 16.22], ["Ir", 3.55, 7.233, 16.592], ["Ir", 4.334, 4.682, 16.902], ["Ir", 0.404, 2.117, 17.254], ["Ir", 1.189, 8.108, 17.616], ["Ir", 1.98, 5.535, 17.999], ["Ir", 2.758, 2.965, 18.323], ["Ir", 3.543, 0.385, 18.656], ["Ir", 4.335, 6.384, 19.033], ["Ir", 0.407, 3.82, 19.387], ["Ir", 1.185, 1.238, 19.722], ["Ir", 1.975, 7.26, 20.071], ["Ir", 2.765, 4.677, 20.44], ["Ir", 3.543, 2.094, 20.772], ["Ir", 4.332, 8.117, 21.124], ["Ir", 0.413, 5.54, 21.49]], "upper_crystal": {"fills_the_heights_above_A": 21.659, "vectors_A": [[4.7091, 0.0, 0.0], [0.0, 8.5976, 0.0], [0.7849, -2.5793, 0.351]], "atoms_A": [["Ir", 3.547, 0.382, 18.676]]}}, "run_times": ["r²SCAN relaxation between two leads, in our DFT code (92 atoms): 18 s on one H200.", "r²SCAN transmission in our DFT code (138 atoms): 817 s on one H200.", "PBEsol transmission in our DFT code (138 atoms): 378 s on one H200.", "LAK transmission in our DFT code (138 atoms): 880 s on one H200.", "transmission in our DFT code, with no result as it passed its time limit: 7,204 s on one H200.", "PBEsol+SOC transmission in our DFT code, in which at least one calculation stopped for want of memory (138 atoms): 837 s on 32 vCPUs (AMD EPYC).", "PBEsol+SOC transmission in our DFT code (138 atoms): 579 s on one H200."]}